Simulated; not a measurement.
{"what": "Modifying a surface, as before an etch: added O, on Ge(100)-(2×1), with one H on each dimer atom", "coverage": "1 O atom in the cell, which is 0.8 per nm², or 1/8 for each (1×1) cell of the unreconstructed face", "series": "The coverage changes, through 1, 2, 4, 8, 16 and 24 in the cell.", "method": "Plane-wave PAW DFT in our DFT code, with a smooth cutoff centred on 570 eV, a Γ-centred 3×3 mesh, a dipole correction, and Gaussian smearing of 0.02 eV, extrapolated to zero. Slabs and gases were relaxed in r²SCAN+rVV10. RPBE, rev-vdW-DF2 and HSE06 are single points on the r²SCAN+rVV10 structures and lattice, and of those only rev-vdW-DF2 has dispersion. The cell keeps the untreated lattice, so a modified layer can be strained. Energies have no zero-point, thermal or spin–orbit terms, and none is a barrier. Each slab's energy had a search for lower electronic states, spin-polarised ones included (a lighter one in HSE06). Each gas is the lowest of a few shapes, in each functional's own lowest spin, which needn't be the measured ground state.", "starting_surface": "Ge₅₆H₂₄, over 128.0 Å². The slab was cut from the bulk crystal, with 7 atomic layers and an H-capped back. The lowest 2 layers and their H are held.", "search": "Basin hopping with short anneals, on the learned potentials PET-MAD-XS and PET-MAD-S (1.6), which have no spin, tried 4,186 structures, with the added atoms on the surface, in its bonds and beneath it. The surface's own atoms could move, but none was added or lost. A structure didn't count if a molecule had come off, if two like added atoms had bonded, if one lay among the held atoms, or if it stood over 6 Å above the starting top. DFT calculated 3 of them and relaxed 3, with PET-MAD-S choosing the optimiser's steps. The lowest in this cell needn't be the real surface's form, nor one that it can reach.", "known_errors": "This kind's check against measurements passed for structures, and missed for energies and levels. In r²SCAN+rVV10, 25 bond lengths of adatoms on metals, Si and Ge were off by a mean 1.3% (0.03 Å), and the commonest site was right in all 30 layers, though for I on Ni(100) the lowest structure was a rebuilt one, and not the measured overlayer. It overbound H, O, Cl and I on metals by a mean 12% of the bond to the free atom (0.41 eV in 14 cases, against a mark of 8%), and by 28% in the four with a halogen. On those 14, rev-vdW-DF2 erred by 12% and RPBE by 5%. They take the lowest calculated coverage, which can be below the measured one. In r²SCAN+rVV10, eight changes of a work function, ionisation energy or electron affinity were off by a mean 38% (0.51 eV, against a mark of 25%), and 11 of 12 measured signs were right. The largest error was 87% (2.6 eV), for O on diamond, where the search found a rebuilt layer that the real surface needn't have. No binding energy was checked on a semiconductor. Against nine measured enthalpies of reactions among main-group gases, the bare electronic energies were off by a mean 2% (0.16 eV) in r²SCAN+rVV10, 8% in RPBE, 5% in rev-vdW-DF2 and 2% in HSE06. Against four of tungsten's fluorides, which also lack spin–orbit coupling, r²SCAN+rVV10 overbound by a mean 7% (0.9 eV). Removal energies haven't been checked against measurements, and aren't etch rates. They can jump by several eV between coverages, with how well the hole heals. Of about 1,600 whose remaining atoms another calculation also reached, a fifth were over 10% lower with the rest in its lowest known form. RPBE's removal energies can be far below the others'. In one test each on Si, TiN and HfO₂, relaxing the slabs in RPBE at its own volume raised them by 1, 5 and 19% (up to 0.65 eV), which closed under a fifth of that difference. A second search, twice as hard and from another seed, ended over 0.05 eV a cell above or below the first in 3 of 78 plain overlayers, and in 33 of 76 rebuilt layers. Those 33 differed by a median 3% of the mean reaction energy (0.04 eV), and four by over 10%. On the same structures and one k-point, VASP differed from our DFT code by a mean 0.7% in both 173 reaction energies (0.01 eV) and 100 removal energies (0.03 eV).", "lowest_structure_in_r²SCAN+rVV10": "The added atoms lie on the surface, and break none of its back bonds.", "reaction_energies_eV (negative is downhill)": [{"reaction": "1/2 O₂(g) → O(surface)", "mean_from_the_starting_surface": {"r²SCAN+rVV10": -2.5, "RPBE": -2.21, "rev-vdW-DF2": -2.44, "HSE06": -2.43}, "methods_on_its_sign": "they agree"}, {"reaction": "O(g) → O(surface)", "mean_from_the_starting_surface": {"r²SCAN+rVV10": -5.33, "RPBE": -5.11, "rev-vdW-DF2": -5.52, "HSE06": -5.14}, "methods_on_its_sign": "they agree"}, {"reaction": "H₂O(g) → O(surface) + H₂(g)", "mean_from_the_starting_surface": {"r²SCAN+rVV10": -0.02, "RPBE": 0.15, "rev-vdW-DF2": -0.02, "HSE06": 0.19}, "methods_on_its_sign": "too near zero to tell"}], "taking_off_an_atom": {"about": "The energy to take one atom of the surface into the gas, alone or with ligands from within 5 Å. PET-MAD-S ranked up to 12 unlike atoms that have enough within that reach, mostly with only their own and the nearest others, and DFT relaxed what the easiest of those left behind. That had no further search, so each value is an upper bound on its reaction's energy in this cell. A lone atom was taken from a modified site. Bonds and moves are net changes, since a like atom can drop into the hole. Only these products were tried.", "from_this_surface": [{"leaves_as": "Ge(g)", "its_unpaired_electrons_in_r²SCAN+rVV10": 2, "energy_eV": {"r²SCAN+rVV10": 5.36, "RPBE": 4.18, "rev-vdW-DF2": 4.71, "HSE06": 5.15}, "methods_on_the_sign": "they agree", "bonds_cut": {"Ge–Ge": 3, "Ge–O": 1}, "net_bonds_gained_by_the_rest": {"Ge–O": 1}, "atoms_tried": 1, "largest_move_of_the_rest_Å": 2.39, "with_the_rest_in_its_lowest_known_form": {"about": "Another calculation reached a lower structure of the remaining atoms, by taking GeO off the surface with added O (2 in the cell). Getting there from this one may take several hops, which weren't calculated.", "energy_eV": {"r²SCAN+rVV10": 5.24, "RPBE": 4.55, "rev-vdW-DF2": 4.9, "HSE06": 5.08}}}, {"leaves_as": "GeO(g)", "its_unpaired_electrons_in_r²SCAN+rVV10": 0, "energy_eV": {"r²SCAN+rVV10": 3.79, "RPBE": 2.43, "rev-vdW-DF2": 2.93, "HSE06": 3.7}, "methods_on_the_sign": "they agree", "bonds_cut": {"Ge–Ge": 3, "Ge–H": 1, "Ge–O": 1, "O–H": 1}, "net_bonds_gained_by_the_rest": {"Ge–H": 2}, "its_ligands": "It had none of its 1 ligand, and took 1 from other atoms.", "atoms_tried": 6, "largest_move_of_the_rest_Å": 2.56}], "from_the_starting_surface": [{"leaves_as": "GeH(g)", "its_unpaired_electrons_in_r²SCAN+rVV10": 1, "energy_eV": {"r²SCAN+rVV10": 5.78, "RPBE": 4.53, "rev-vdW-DF2": 5.07, "HSE06": 5.62}, "methods_on_the_sign": "they agree", "bonds_cut": {"Ge–Ge": 3}, "its_ligands": "It had 1 of its 1 ligand already.", "atoms_tried": 3, "largest_move_of_the_rest_Å": 1.47, "with_the_rest_in_its_lowest_known_form": {"about": "Another calculation reached a lower structure of the remaining atoms, by taking GeI off the surface with H replaced by I (1 in the cell). Getting there from this one may take several hops, which weren't calculated.", "energy_eV": {"r²SCAN+rVV10": 5.58, "RPBE": 4.3, "rev-vdW-DF2": 4.84, "HSE06": 5.41}}}]}, "the_modified_layer": {"about": "All in r²SCAN+rVV10, as means over each group. For the surface's own atoms, two numbers are the values before and after the modification. Bonds are judged by distance. A back bond joins two of the starting surface's atoms, other than H and terminal groups, and counts as broken once it's 25% longer or another atom has gone into it. ICOHP (more negative for a stronger covalent bond, and not a bond energy) and the bond order ICOBI come from our DFT code's own, still provisional projection, and compare only between bonds of the same elements. Bader's charges are left out where their basins are in doubt. Löwdin's depend on the projection, and show only trends.", "added_atoms": [{"atoms": "1 O, bonded to 1 Ge and 1 H", "height_over_those_Å": 0.56, "Bader_charge_e": -1.19, "Löwdin_charge_e": -0.72, "O–Ge": {"length_Å": 1.799, "ICOHP_eV": -7.03, "ICOBI": 0.81}, "O–H": {"length_Å": 0.963, "ICOHP_eV": -9.1, "ICOBI": 0.82}}], "lowest_and_highest_added_atom_over_the_starting_top_Å": [0.17, 0.17], "mean_distance_to_the_nearest_like_added_atom_Å": {"O": 11.31}, "the_surface's_atoms": [{"atoms": "1 Ge, bonded to 1 O of the added atoms", "rise_Å": -0.04, "Bader_charge_e": [0.31, 0.65], "change_of_Löwdin_charge_e": 0.42, "back_bonds_an_atom": {"before": 3.0, "kept": 3.0}, "kept_back_bonds": {"to": "Ge", "length_Å": [2.463, 2.471], "ICOHP_eV": [-5.08, -5.08], "ICOBI": [0.9, 0.851]}}], "broken_back_bonds_in_the_cell": 0}, "levels_eV": {"about": "The edges are the highest filled and lowest empty levels on the mesh, from the vacuum over the top face. The whole slab's are often states of its untreated back, so the upper half's take only levels with a third or more of their weight above about the starting slab's middle, and can jump by 1 eV or more as a level crosses that share. They are a thin slab's, which may be surface states, and aren't the bulk's ionisation energy or electron affinity.", "edges": {"r²SCAN+rVV10": {"before": {"whole_slab": [-4.92, -3.54], "upper_half": [-4.92, -3.54]}, "after": {"whole_slab": [-4.93, -3.55], "upper_half": [-4.93, -3.55]}}, "HSE06": {"before": {"whole_slab": [-5.09, -3.35], "upper_half": [-5.09, -3.35]}, "after": {"whole_slab": [-5.12, -3.36], "upper_half": [-5.12, -3.36]}}}, "rise_of_the_vacuum_level_over_the_held_atoms'_potential": {"r²SCAN+rVV10": 0.02, "RPBE": 0.01, "rev-vdW-DF2": 0.01, "HSE06": 0.03}}, "other_structures": {"others_that_r²SCAN+rVV10_relaxed_to_within_0.01_to_0.2_eV_a_cell": 1, "some_with_other_sites_or_bonds (which needn't be the next lowest)": [{"r²SCAN+rVV10_energy_above_this_one_eV_a_cell": 0.03, "added_atoms": "1 O bonded to 2 Ge. Broken bonds of the surface's own: 1."}]}, "structure": {"about": "Relaxed in r²SCAN+rVV10, in Cartesian Å, and without its 54 deepest atoms.", "cell": [[11.313, 0.0, 0.0], [0.0, 11.313, 0.0], [0.0, 0.0, 30.0]], "added": ["O 8.34 2.78 12.88"], "others": ["H 8.72 3.48 13.42", "H 5.81 5.51 12.71", "H 5.50 0.15 12.70", "H 8.64 8.33 12.70", "H 2.97 2.68 12.70", "H 0.15 11.16 12.70", "H 11.16 5.82 12.70", "H 2.67 8.64 12.69", "Ge 5.12 0.53 11.26", "Ge 3.36 2.30 11.26", "Ge 6.17 5.14 11.26", "Ge 0.53 10.79 11.26", "Ge 9.01 7.96 11.25", "Ge 2.29 9.02 11.25", "Ge 10.78 6.20 11.25", "Ge 7.94 3.36 11.22", "Ge 4.32 4.16 10.00", "Ge 7.15 7.00 10.00", "Ge 9.98 9.82 10.00", "Ge 4.16 9.99 9.99", "Ge 1.50 1.33 9.99", "Ge 9.83 4.33 9.99", "Ge 1.33 7.16 9.99", "Ge 6.98 1.48 9.99", "Ge 5.65 8.49 8.71", "Ge 2.82 5.66 8.71"]}, "beyond_DFT": {"method": "The RPA is exact exchange and the random-phase approximation's correlation on PBEsol's orbitals, in our DFT code, as single points without spin on the r²SCAN+rVV10 structures, and rSE adds renormalised single excitations. The slabs have one shifted k-point, or 2×2 where that needed a large correction, and 10 Å or more of vacuum, and the response a cutoff of 200 eV, with our DFT code's own corrections for the mesh and that cutoff. A 2×2 mesh moved three such energies by at most 2%, and six with large corrections by 1 to 22% (about 0.02 eV at most). 400 eV moved three on Si(100) by about 1%. These values haven't been checked against measurements.", "k_mesh": "1×1", "reaction": "H₂O(g) → O(surface) + H₂(g)", "mean_from_the_starting_surface_eV": {"RPA": -0.0, "RPA+rSE": -0.18}}, "run_times": ["r²SCAN+rVV10 relaxation of the starting surface in our DFT code, with other functionals' single points (80 atoms): 1,788 s on 16 vCPUs (Intel Xeon).", "r²SCAN+rVV10 relaxations of a gas in our DFT code, with other functionals' single points, 7 runs (1 to 3 atoms): 29 to 800 s each on 8 vCPUs (AMD EPYC).", "relaxations with the treatment undone, on the learned potential PET-MAD-S (1.6): 30 s on 16 vCPUs (Intel Xeon).", "r²SCAN+rVV10 relaxations of the surfaces that products leave behind, in our DFT code, with other functionals' single points (78 atoms): 8,204 s on 16 vCPUs (Intel Xeon).", "HSE06 single points in our DFT code, from r²SCAN+rVV10's states, 2 runs (80 to 81 atoms): 100 to 149 s each on one H100.", "a look for atoms to remove, on the learned potential PET-MAD-S (1.6): 40 s on 16 vCPUs (Intel Xeon).", "basin hopping on the learned potentials PET-MAD-XS and PET-MAD-S (1.6), 2 runs (81 atoms): 592 to 804 s each on 16 vCPUs (AMD EPYC, Intel Xeon).", "r²SCAN+rVV10 relaxations of a coverage's candidates in our DFT code, with other functionals' single points (81 atoms): 1,594 s on 16 vCPUs (Intel Xeon).", "r²SCAN+rVV10 relaxations of the surfaces that products leave behind, in our DFT code, with other functionals' single points (80 atoms): 2,282 s on 32 vCPUs (AMD EPYC).", "the RPA on PBEsol's orbitals, in our DFT code, 4 runs (2 to 81 atoms): 11 to 52 s each on one H100."]}